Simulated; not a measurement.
{"material": "amorphous SiO₂/largely crystalline HfO₂ with an oxide layer of 75% Ca and 25% Sr", "family": "dipole layers between amorphous silica and largely crystalline hafnia", "design": {"dopant": "Sr", "codopant": "Ca", "share": 75}, "added_cations_1e14_per_cm2": {"Ca": 5.44, "Sr": 1.81}, "method": "Learned potentials made this structure. NEP89 quenched the two films, and PET-MAD relaxed them, and then, with every mass set to 25 u, melted the middle of the stack at 5000 K, held it at 3200 K for 4.5 ps, cooled it to 1400 K in 9 ps and then to 100 K, and relaxed it. r²SCAN at 500 eV (PAW, Γ point, dipole correction) then relaxed it for up to 12 steps, towards 0.12 eV/Å. Atoms tagged 0 stayed where the potentials put them, and those tagged 2 moved as one body. The undoped stacks' and crystalline oxides' values were calculated beforehand in the DFT code, with the same PAW files. A threshold shift is the vacuum step of a blank, which is the same stack with a layer of HfO₂, less this stack's.", "check_against_measurements": "This method missed its check: for six elements, differences between mean shifts were 0.32 V off, where 0.25 was allowed and predicting no change gives 0.44. That supports a large change's direction, and not its size. The other quantities are unchecked. No measured shift was compared for Ca. Measured with Sr alone, in other stacks: the most negative of five caps of unknown dose (Kirsch et al., Applied Physics Letters, 2008), whose shifts were 0.25 to 0.6 V in size (Sivasubramani et al., VLSI Symposium 2007).", "limits": "There is no silicon channel, gate metal or fixed charge, and the layer was put at the interface by hand. The potentials have no explicit long-range electrostatics. PET-MAD's energies favour large dipoles more than r²SCAN's do, so it probably exaggerates differences between layers. The slab's free faces can set its gap. The melt's height is fixed by an assumed volume for each oxide, which the added thickness mostly repeats.", "note": "This is one small glass. Its step scatters from glass to glass by 0.6 to 1.2 V, depending on the layer, so only the mean of many is a prediction. A state's shares are as the DFT code divides it among the atoms, and another division would give other shares.", "zero_of_the_shifts": "The blank only adds HfO₂ to HfO₂, which should shift nothing, yet its vacuum step lies 0.26 ± 0.05 V from that of the stack with no layer, for an unknown cause. So the zero of these shifts is unsure by about that much, and those from the blank were mostly more negative than the measured ones.", "threshold_shift_of_all_cells_V": {"mean": -0.994, "standard_error": 0.088, "cells": 128, "mean_from_the_stack_with_no_layer": -0.729}, "r2SCAN": {"vacuum_step_hafnia_less_silica_eV": -1.567, "slab_gap_eV": 4.054, "highest_filled_state_shares": {"O": 0.95, "Si": 0.04, "Hf": 0.0, "Sr": 0.0, "Ca": 0.01}, "lowest_empty_state_shares": {"O": 0.41, "Si": 0.0, "Hf": 0.59, "Sr": 0.0, "Ca": 0.0}, "threshold_shift_V": -0.058, "largest_force_left_eV_per_angstrom": 0.059, "dopants": {"Ca": {"effective_coordination_number": 4.91, "oxygen_bond_angstrom": 2.348, "share_of_its_oxygens_on_Si": 0.76, "share_of_its_oxygens_on_Hf": 0.4}, "Sr": {"effective_coordination_number": 5.78, "oxygen_bond_angstrom": 2.582, "share_of_its_oxygens_on_Si": 0.46, "share_of_its_oxygens_on_Hf": 0.62}}, "Si_O_Si_bridges": 41, "oxygens_on_one_Si": 15, "O_O_bonds": 0}, "structure_from_the_learned_potentials": {"cell_angstrom": [10.5, 10.5, 29.0], "elements": "O Si O O O O O O O O O O O Si Si Si O O Si Si O O O O Si Si O Si Si O Si O Si O O O O Si O Si Si O O O Si O O O O O Si O O O O O O O Si O Si O Si O O Si Si Si Si O O O O Hf O O O Hf O O O Hf O O Hf O O Hf Hf O O Hf O O O O Hf O O O O Hf Hf O Hf O Hf Hf O Hf O O O Hf O O Hf O O Hf O O O Hf Hf O Hf O O O O Hf Hf O O Hf O O O O O Hf O O Sr Ca O Ca Ca Ca O Ca O O Ca O O O O Sr", "tags": "1001100011101111001100100000111001101100011111010110100111100001110011001211212221112211222111111221212222212112122211212211211122122112211122211111111111111111", "positions_angstrom": [[9.441, 8.215, 12.79], [8.002, 7.991, 6.226], [7.133, 3.147, 7.597], [7.994, 6.504, 9.639], [3.683, 7.662, 10.51], [8.863, 3.274, 5.689], [6.727, 7.056, 5.839], [1.797, 2.548, 8.676], [1.309, 4.502, 15.809], [7.823, 4.085, 15.296], [5.766, 6.27, 13.231], [3.029, 1.208, 6.762], [0.887, 9.42, 11.389], [8.69, 1.229, 16.921], [9.839, 1.77, 12.113], [5.582, 7.67, 14.044], [7.755, 9.486, 5.564], [6.931, 1.698, 5.34], [6.52, 5.301, 12.126], [5.31, 10.331, 12.425], [6.109, 5.636, 7.972], [7.339, 0.576, 7.7], [0.068, 2.137, 10.71], [2.779, 5.827, 8.578], [5.842, 5.8, 6.385], [6.678, 1.872, 8.467], [9.803, 2.257, 8.145], [6.895, 0.259, 6.142], [4.482, 9.031, 9.802], [3.358, 2.731, 15.501], [2.668, 3.859, 16.453], [10.271, 7.116, 8.357], [10.006, 3.238, 6.826], [1.749, 8.274, 9.07], [6.078, 3.67, 12.294], [5.298, 10.439, 6.144], [5.861, 5.633, 10.662], [6.919, 2.395, 11.686], [10.113, 4.796, 7.272], [2.876, 5.554, 6.978], [8.895, 7.682, 9.016], [6.925, 2.111, 10.078], [9.244, 0.214, 12.101], [5.418, 9.888, 10.883], [9.785, 9.245, 11.646], [3.083, 10.039, 10.47], [8.03, 8.326, 7.811], [1.458, 6.362, 10.954], [1.516, 6.285, 6.393], [7.47, 1.001, 15.888], [1.649, 9.644, 9.902], [4.183, 9.732, 8.31], [6.306, 1.145, 12.586], [0.881, 2.665, 6.177], [4.234, 6.1, 6.254], [9.235, 8.702, 10.211], [4.027, 7.817, 14.437], [6.064, 9.058, 13.19], [2.388, 6.909, 9.781], [3.01, 3.944, 6.784], [10.464, 6.344, 6.933], [6.355, 4.455, 5.57], [4.367, 0.51, 7.347], [3.669, 5.166, 16.672], [0.728, 0.194, 9.087], [6.323, 6.478, 9.363], [2.219, 2.569, 7.096], [7.271, 3.165, 5.984], [0.46, 1.789, 9.184], [5.736, 7.965, 9.265], [9.401, 7.14, 5.927], [5.075, 1.674, 8.25], [8.072, 5.375, 12.292], [9.165, 9.991, 23.232], [0.788, 7.766, 17.475], [6.627, 7.941, 15.268], [5.665, 8.527, 21.839], [9.288, 3.242, 19.5], [2.165, 0.75, 21.652], [2.166, 3.275, 21.84], [7.416, 0.784, 23.608], [7.585, 4.663, 17.125], [0.325, 4.662, 19.566], [3.418, 7.927, 17.433], [7.414, 7.408, 22.128], [3.914, 6.035, 23.6], [4.137, 7.647, 19.95], [4.434, 6.298, 18.259], [2.166, 9.992, 23.233], [3.916, 8.843, 23.66], [9.163, 0.744, 21.649], [5.474, 9.679, 19.714], [7.346, 9.609, 20.379], [3.585, 2.316, 20.025], [5.421, 0.885, 18.66], [8.463, 4.979, 19.009], [5.534, 2.766, 19.263], [3.916, 0.785, 23.603], [2.166, 8.525, 21.841], [9.06, 9.041, 16.222], [5.666, 6.001, 21.647], [2.213, 8.251, 19.136], [3.915, 2.16, 22.133], [9.165, 3.27, 21.844], [5.666, 4.744, 23.229], [7.412, 3.594, 23.658], [3.914, 7.411, 22.13], [9.202, 9.643, 19.81], [7.414, 8.842, 23.655], [7.624, 7.869, 17.076], [6.024, 3.418, 17.493], [0.417, 3.592, 23.658], [7.425, 2.541, 20.046], [5.666, 9.993, 23.232], [9.167, 8.522, 21.84], [0.413, 6.033, 23.608], [10.093, 6.397, 18.648], [2.211, 0.444, 17.036], [9.169, 5.994, 21.648], [2.128, 1.056, 18.968], [2.16, 5.999, 21.65], [3.916, 3.594, 23.658], [8.751, 0.41, 18.332], [0.496, 9.659, 16.62], [0.415, 7.405, 22.134], [2.304, 6.092, 18.862], [2.359, 4.288, 19.744], [0.742, 9.977, 18.955], [0.416, 8.841, 23.66], [7.415, 6.036, 23.6], [1.467, 9.285, 14.954], [2.165, 4.743, 23.232], [7.414, 2.157, 22.134], [0.418, 7.653, 20.081], [4.401, 4.646, 19.455], [0.416, 2.156, 22.132], [5.665, 3.277, 21.838], [10.124, 1.055, 16.108], [8.897, 2.83, 17.498], [0.517, 2.125, 19.959], [5.668, 0.751, 21.651], [9.166, 4.742, 23.232], [0.413, 0.782, 23.604], [6.064, 8.816, 18.032], [5.864, 2.755, 14.99], [9.807, 6.249, 11.536], [3.332, 9.997, 19.439], [9.943, 3.373, 15.126], [8.182, 9.643, 14.27], [2.078, 1.11, 14.536], [8.445, 2.597, 12.198], [2.672, 8.663, 12.717], [8.699, 7.929, 18.88], [6.309, 6.221, 17.464], [2.235, 6.836, 15.838], [2.309, 3.191, 17.971], [8.959, 6.265, 16.885], [3.937, 0.102, 13.244], [0.27, 2.064, 13.373], [4.438, 9.829, 16.484]]}, "structure_after_r2SCAN": {"cell_angstrom": [10.5, 10.5, 29.0], "elements": "O Si O O O O O O O O O O O Si Si Si O O Si Si O O O O Si Si O Si Si O Si O Si O O O O Si O Si Si O O O Si O O O O O Si O O O O O O O Si O Si O Si O O Si Si Si Si O O O O Hf O O O Hf O O O Hf O O Hf O O Hf Hf O O Hf O O O O Hf O O O O Hf Hf O Hf O Hf Hf O Hf O O O Hf O O Hf O O Hf O O O Hf Hf O Hf O O O O Hf Hf O O Hf O O O O O Hf O O Sr Ca O Ca Ca Ca O Ca O O Ca O O O O Sr", "tags": "1001100011101111001100100000111001101100011111010110100111100001110011001211212221112211222111111221212222212112122211212211211122122112211122211111111111111111", "positions_angstrom": [[9.536, 7.926, 12.606], [8.002, 7.991, 6.226], [7.133, 3.147, 7.597], [8.006, 6.508, 9.657], [3.739, 7.62, 10.494], [8.863, 3.274, 5.689], [6.727, 7.056, 5.839], [1.797, 2.548, 8.676], [1.413, 4.056, 15.636], [7.868, 3.499, 15.017], [5.916, 5.911, 13.158], [3.029, 1.208, 6.762], [0.938, 9.364, 11.328], [8.807, 0.612, 16.636], [9.899, 1.532, 12.082], [5.669, 7.352, 13.828], [7.755, 9.486, 5.564], [6.931, 1.698, 5.34], [6.593, 5.001, 11.991], [5.416, 10.068, 12.346], [6.109, 5.636, 7.972], [7.339, 0.576, 7.7], [0.058, 1.956, 10.665], [2.779, 5.827, 8.578], [5.842, 5.8, 6.385], [6.678, 1.872, 8.467], [9.803, 2.257, 8.145], [6.895, 0.259, 6.142], [4.51, 8.999, 9.761], [3.405, 2.239, 15.193], [2.771, 3.341, 16.185], [10.271, 7.116, 8.357], [10.006, 3.238, 6.826], [1.8, 8.232, 9.048], [6.105, 3.405, 12.189], [5.298, 10.439, 6.144], [5.886, 5.485, 10.595], [7.01, 2.153, 11.664], [10.113, 4.796, 7.272], [2.876, 5.554, 6.978], [8.895, 7.682, 9.016], [7.022, 1.982, 10.053], [9.294, -0.011, 12.15], [5.49, 9.861, 10.764], [9.859, 9.075, 11.579], [3.129, 9.99, 10.451], [8.03, 8.326, 7.811], [1.544, 6.37, 10.994], [1.516, 6.285, 6.393], [7.522, 0.401, 15.687], [1.703, 9.617, 9.858], [4.183, 9.732, 8.31], [6.416, 0.881, 12.553], [0.881, 2.665, 6.177], [4.234, 6.1, 6.254], [9.243, 8.781, 10.116], [4.115, 7.462, 14.199], [6.16, 8.694, 12.926], [2.435, 6.892, 9.777], [3.01, 3.944, 6.784], [10.464, 6.344, 6.933], [6.355, 4.455, 5.57], [4.367, 0.51, 7.347], [3.838, 4.592, 16.349], [0.82, 0.148, 8.979], [6.34, 6.432, 9.368], [2.219, 2.569, 7.096], [7.271, 3.165, 5.984], [0.476, 1.723, 9.134], [5.737, 7.905, 9.234], [9.401, 7.14, 5.927], [5.075, 1.674, 8.25], [8.153, 5.026, 12.058], [9.332, 9.264, 22.883], [0.951, 7.128, 17.127], [6.663, 7.657, 15.076], [5.832, 7.8, 21.49], [9.452, 2.614, 19.191], [2.332, 0.023, 21.303], [2.333, 2.548, 21.492], [7.583, 0.057, 23.259], [7.687, 4.021, 16.85], [0.493, 4.011, 19.223], [3.585, 7.316, 17.13], [7.581, 6.682, 21.78], [4.08, 5.308, 23.251], [4.29, 6.988, 19.642], [4.592, 5.674, 17.938], [2.332, 9.265, 22.884], [4.083, 8.116, 23.311], [9.33, 0.017, 21.3], [5.632, 9.001, 19.42], [7.521, 8.914, 20.066], [3.746, 1.633, 19.687], [5.598, 0.214, 18.353], [8.625, 4.341, 18.698], [5.686, 2.092, 18.958], [4.082, 0.058, 23.255], [2.332, 7.798, 21.492], [9.199, 8.391, 15.922], [5.833, 5.274, 21.298], [2.369, 7.604, 18.805], [4.082, 1.433, 21.784], [9.332, 2.543, 21.495], [5.832, 4.017, 22.88], [7.579, 2.867, 23.31], [4.081, 6.684, 21.781], [9.366, 8.953, 19.486], [7.581, 8.116, 23.306], [7.779, 7.218, 16.765], [6.138, 2.768, 17.202], [0.583, 2.864, 23.31], [7.588, 1.865, 19.708], [5.833, 9.266, 22.883], [9.334, 7.795, 21.492], [0.579, 5.306, 23.26], [10.282, 5.734, 18.257], [2.329, -0.129, 16.703], [9.336, 5.267, 21.299], [2.279, 0.408, 18.638], [2.326, 5.272, 21.301], [4.083, 2.867, 23.309], [8.939, -0.241, 18.025], [0.602, 9.036, 16.312], [0.582, 6.678, 21.785], [2.468, 5.456, 18.541], [2.521, 3.659, 19.441], [0.907, 9.314, 18.609], [0.583, 8.114, 23.311], [7.582, 5.308, 23.251], [1.548, 8.701, 14.642], [2.332, 4.016, 22.883], [7.581, 1.43, 21.785], [0.567, 6.977, 19.736], [4.558, 3.999, 19.124], [0.582, 1.43, 21.784], [5.832, 2.55, 21.489], [10.187, 0.397, 15.747], [9.053, 2.203, 17.184], [0.678, 1.459, 19.621], [5.835, 0.024, 21.302], [9.332, 4.015, 22.883], [0.58, 0.055, 23.255], [6.231, 8.118, 17.783], [5.844, 2.253, 14.747], [9.866, 5.99, 11.411], [3.497, 9.347, 19.086], [10.037, 2.995, 14.951], [8.244, 9.275, 14.125], [2.128, 0.635, 14.359], [8.513, 2.353, 12.223], [2.685, 8.314, 12.599], [8.864, 7.249, 18.539], [6.44, 5.589, 17.083], [2.416, 6.3, 15.498], [2.459, 2.607, 17.663], [9.105, 5.591, 16.53], [4.085, -0.244, 13.232], [0.421, 1.799, 13.264], [4.652, 9.277, 16.231]]}, "run_times": ["melt and quench of 2 cells with the learned potential PET-MAD, 64 runs (160 atoms): 1,913 to 5,039 s each on 4 vCPUs (AMD EPYC, Intel Xeon).", "r²SCAN relaxation, 128 runs (160 atoms): 140 to 830 s each on 16 vCPUs (AMD EPYC, Intel Xeon).", "HSE06 single point, 4 runs (160 atoms): 437 to 638 s each on 16 vCPUs (AMD EPYC)."]}